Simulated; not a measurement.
{"formula": "C16H17N3O3", "space_group": "P-1", "property": "spin–orbit splittings at the band edges", "method": {"name": "r²SCAN with spin–orbit coupling", "program": "dft", "known_error": "In our tests on 11 semiconductors with no atom heavier than tellurium, r²SCAN's split-off energies were typically 5% under the measured ones (in Carrier and Wei, arXiv:cond-mat/0403409), while its gaps are usually too narrow, and its spin splittings have had only one test against measurement (Sakano et al., arXiv:1205.3005)."}, "notes": ["The bands, and so the gap, were made self-consistent with spin–orbit coupling, with no atom moved.", "The crystal has an inversion, which with time reversal keeps every level twofold, so no band's spins are split.", "Coordinates of k are in the reciprocal axes of the conventional cell.", "The remaining notes are on the crystal's structure and ground state.", "In a crystal of molecules, the gap in r²SCAN+rVV10 was typically 35 to 45% narrower than by G₀W₀ in our tests."], "structure": {"cell": {"a": 5.353, "b": 8.374, "c": 16.375, "alpha": 95.36, "beta": 96.63, "gamma": 90.99}, "sites": [["C", "2i", 0.0291, 0.19, 0.0724], ["C", "2i", 0.1128, 0.7647, 0.7935], ["C", "2i", 0.084, 0.1463, 0.2407], ["C", "2i", 0.1396, 0.7416, 0.8768], ["C", "2i", 0.103, 0.1316, 0.3318], ["C", "2i", 0.2245, 0.1002, 0.1059], ["C", "2i", 0.2098, 0.7129, 0.4989], ["C", "2i", 0.2348, 0.2768, 0.7816], ["C", "2i", 0.2533, 0.0788, 0.1898], ["C", "2i", 0.2637, 0.2322, 0.8618], ["C", "2i", 0.3177, 0.5996, 0.4372], ["C", "2i", 0.3615, 0.5992, 0.1068], ["C", "2i", 0.3791, 0.4272, 0.6694], ["C", "2i", 0.3887, 0.556, 0.1872], ["C", "2i", 0.4084, 0.3828, 0.7567], ["C", "2i", 0.4646, 0.2948, 0.9177], ["H", "2i", 0.0573, 0.9362, 0.6517], ["H", "2i", -0.0079, 0.7931, 0.9929], ["H", "2i", 0.0491, 0.7743, 0.4701], ["H", "2i", 0.0764, 0.2295, 0.7382], ["H", "2i", 0.114, 0.2501, 0.3658], ["H", "2i", 0.1437, 0.6414, 0.5445], ["H", "2i", 0.1286, 0.1482, 0.88], ["H", "2i", 0.2465, 0.7127, 0.7544], ["H", "2i", 0.1843, 0.4079, 0.6411], ["H", "2i", 0.2049, 0.5494, 0.0634], ["H", "2i", 0.2911, 0.6688, 0.9011], ["H", "2i", 0.2527, 0.4734, 0.2062], ["H", "2i", 0.3567, 0.0457, 0.0669], ["H", "2i", 0.3483, 0.8039, 0.5283], ["H", "2i", 0.4078, 0.0092, 0.215], ["H", "2i", 0.4365, 0.5516, 0.6655], ["H", "2i", 0.4851, 0.2613, 0.9805], ["O", "2i", 0.2899, 0.4539, 0.4331], ["O", "2i", 0.3038, 0.1033, 0.5854], ["O", "2i", 0.3316, 0.059, 0.3635], ["N", "2i", 0.2922, 0.8972, 0.3542], ["N", "2i", 0.4554, 0.6649, 0.3813], ["N", "2i", 0.4903, 0.832, 0.3854]], "relaxed_in": "r²SCAN+rVV10", "starting_structure": "a measured one from the Crystallography Open Database"}, "values": {"r²SCAN_gap_without_the_coupling_eV": 3.52, "r²SCAN_gap_with_the_coupling_eV": 3.52, "valence_top_at": "zone-boundary point k = (0.5, 0, 0)", "conduction_bottom_at": "zone-boundary point k = (0.5, 0, −0.5)", "valence_spin_splitting_meV": 0, "valence_spin_splitting_coefficient_α_eV_Å": 0, "conduction_spin_splitting_meV": 0, "conduction_spin_splitting_coefficient_α_eV_Å": 0}, "ground_state": {"method": "r²SCAN+rVV10", "program": "dft", "energy_above_hull_meV_per_atom": 318, "magnetic_order": "none"}, "notes_on_the_results": {"notes": ["Without the coupling, neither edge is a threefold level that lies clear of the other bands, so no split-off energy is given.", "The remaining notes are on the crystal's structure and ground state.", "Its volume ends 5% smaller than in the measured structure from which it began. The calculation leaves out thermal and zero-point expansion."]}, "run_times": {"this_property": ["r²SCAN single point, 2 runs (78 atoms): 13 s (16 k-points) and 41 s (60 k-points) on 16 vCPUs (Intel Xeon).", "r²SCAN single point with band energies, 2 runs (78 atoms, 16 k-points): 13 s (bands at 64 k-points) and 23 s (bands at 14 k-points) on 16 vCPUs.", "r²SCAN+SOC single point with band energies (78 atoms, 16 k-points, with a search for the band edges over many further k-points): 36 s on 16 vCPUs (Intel Xeon).", "Together these used 34 vCPU-minutes."]}}